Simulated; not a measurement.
{"formula": "C14H12Cl2O2", "space_group": "P-1", "property": "band gap under pressure", "method": {"name": "r²SCAN+rVV10, from cells of slightly less and more volume with the shape and atoms relaxed, at 0 K", "program": "dft", "known_error": "In our tests of r²SCAN on nine mostly stiff crystals without moments, the gap's dE/d ln V was on average 1.0 eV from the measured one and its dE/dP 7 meV per GPa, though a soft crystal's error per GPa can be many times that."}, "notes": ["Its molecules, chains or layers are only weakly bound to one another, so the modulus, and any slope per GPa, is rough.", "The remaining notes are on the crystal's structure and ground state.", "In a crystal of molecules, the gap in r²SCAN+rVV10 was typically 35 to 45% narrower than by G₀W₀ in our tests."], "structure": {"cell": {"a": 4.277, "b": 9.912, "c": 14.514, "alpha": 88.74, "beta": 87.68, "gamma": 78.28}, "sites": [["C", "2i", 0.0194, 0.2865, 0.439], ["C", "2i", 0.0152, 1.0041, 0.8547], ["C", "2i", 0.0624, 0.1903, 0.2769], ["C", "2i", 0.1146, 0.291, 0.3411], ["C", "2i", 0.092, 0.9186, 0.6977], ["C", "2i", 0.137, 0.0999, 0.1197], ["C", "2i", 0.129, 0.0135, 0.7624], ["C", "2i", 0.1798, 0.1996, 0.1839], ["C", "2i", 0.2732, 0.3939, 0.3092], ["C", "2i", 0.3397, 0.3053, 0.1574], ["C", "2i", 0.3464, 0.6518, 0.1612], ["C", "2i", 0.389, 0.404, 0.2178], ["C", "2i", 0.3657, 0.1433, 0.6498], ["C", "2i", 0.4395, 0.4849, 0.8145], ["H", "2i", 0.0474, 0.0818, 0.9028], ["H", "2i", 0.1383, 0.3483, 0.4832], ["H", "2i", 0.1815, 0.9251, 0.6277], ["H", "2i", 0.2306, 0.1078, 0.0497], ["H", "2i", 0.1602, 0.6871, 0.2136], ["H", "2i", 0.1577, 0.1606, 0.6065], ["H", "2i", 0.2852, 0.4634, 0.7607], ["H", "2i", 0.2846, 0.5208, 0.8741], ["H", "2i", 0.43, 0.3095, 0.0865], ["H", "2i", 0.4701, 0.2346, 0.6495], ["H", "2i", 0.4549, 0.9437, 0.3757], ["H", "2i", 0.4859, 0.731, 0.1479], ["O", "2i", 0.17, 0.7786, 0.526], ["O", "2i", 0.2723, 0.1211, 0.7438], ["Cl", "2i", 0.1392, 0.64, 0.0561], ["Cl", "2i", 0.3226, 0.5233, 0.3837]], "relaxed_in": "r²SCAN+rVV10", "starting_structure": "a measured one from the Crystallography Open Database"}, "values": {"gap_slope_with_pressure_meV_per_GPa": -185, "gap_slope_with_log_volume_eV": 2.24, "least_direct_gap_slope_with_log_volume_eV": 1.02, "hydrostatic_bulk_modulus_GPa": 12.1}, "ground_state": {"method": "r²SCAN+rVV10", "program": "dft", "energy_above_hull_meV_per_atom": 218, "band_gap_eV": 2.05, "magnetic_order": "none"}, "notes_on_the_results": {"notes": ["With 2% less and more volume (steps of 0.02 in ln V), and the shape and atoms relaxed, the pressure changes by +0.26 and −0.22 GPa, which is a bulk modulus of 12.1 GPa. Each 1% of volume changes a by 0.45%, b by 0.13% and c by 0.36%, and the angles too.", "The r²SCAN+rVV10 gap changes by −46 meV when squeezed and by +43 meV when stretched, so dE/d ln V is 2.24 eV and dE/dP is −185.1 meV per GPa.", "The least direct gap changes by −21 meV when squeezed and by +20 meV when stretched, so its dE/d ln V is 1.02 eV and its dE/dP is −84.2 meV per GPa.", "The remaining notes are on the crystal's structure and ground state.", "Its volume ends 7% smaller than in the measured structure from which it began. The calculation leaves out thermal and zero-point expansion."]}, "run_times": {"this_property": ["r²SCAN+rVV10 relaxation in a fixed cell, 11 runs (60 atoms, 72 k-points): from 37 s (7 steps) to 2.7 min (9 steps) on 16 vCPUs, summing to 18 min.", "r²SCAN+rVV10 single point with band energies, 3 runs (60 atoms, bands at 56 k-points): from 19 s (20 k-points) to 28 s (16 k-points) on 16 vCPUs (Intel Xeon), summing to 74 s.", "Together these used 5.1 vCPU-hours."]}}